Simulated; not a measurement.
{"formula": "Sm6RuO12", "space_group": "R-3", "property": "effective masses", "method": {"name": "r²SCAN without spin–orbit coupling or phonons, as the bare bands' conductivity masses, averaged over each edge's carriers at 300 K", "program": "Our DFT code and BoltzTraP2 26.3.1"}, "notes": ["A carrier's mass is the harmonic mean over directions.", "The distance to the next band is the least at one k-point, among the states within 0.1 eV of the edge.", "The masses are averaged over magnetic domains.", "A density-of-states mass is that of one band with both spins which would hold as many carriers.", "Real 4f levels, which are left out, can lie within the gap, and then take the place of a band edge.", "The moments are held in their order, which a real crystal may have lost at 300 K. Another order, even of nearly the same energy, can halve or double a heavy mass.", "Coordinates of k are in the reciprocal axes of the conventional cell.", "The remaining notes are on the crystal's structure and ground state.", "Sm is calculated as trivalent, with its 4f electrons held in the core, so their moment and levels are left out. Its PAW file is pslibrary's, regenerated with an added f projector that was set by agreement with VASP.", "Sm's empty 4f level may really lie below the conduction band, and narrow the gap.", "r²SCAN can choose the wrong magnetic order, or give one to a crystal that really has none."], "caution": "Some of these results are doubtful; see the notes after them.", "structure": {"cell": {"a": 9.967, "c": 9.566}, "sites": [["Sm", "18f", 0.0462, 0.2573, 0.6451], ["Ru", "3a", 0, 0, 0], ["O", "18f", 0.0364, 0.2255, 0.4028], ["O", "18f", 0.0418, 0.182, 0.8913]], "relaxed_in": "r²SCAN", "starting_structure": "a calculated one from the Alexandria database"}, "values": {"electron_mass_mₑ": 6.8, "electron_masses_by_direction_mₑ": {"in the ab plane": 6.8, "along c": 6.8}, "electron_density_of_states_mass_mₑ": 5.9, "effective_density_of_conduction_states_at_300_K_per_cm3": 3.6e+20, "conduction_bottom_at": "zone-boundary point k = (0.5, 0, 0.5)", "distance_to_the_next_conduction_band_of_its_spin_eV": 3.42, "distance_to_the_conduction_bottom_of_the_other_spin_eV": 0.73, "hole_mass_mₑ": 4.1, "hole_masses_by_direction_mₑ": {"in the ab plane": 3.9, "along c": 4.7}, "hole_density_of_states_mass_mₑ": 5.1, "effective_density_of_valence_states_at_300_K_per_cm3": 2.9e+20, "valence_top_at": "near k = (0.58, 0.03, 0.21)", "distance_to_the_next_valence_band_of_its_spin_eV": 0.03, "distance_to_the_valence_top_of_the_other_spin_eV": 0.26}, "ground_state": {"method": "r²SCAN", "program": "our DFT code", "energy_above_hull_meV_per_atom": 31, "magnetic_order_without_4f_moments": "ferromagnetic"}, "notes_on_the_results": {"notes": ["HSE06 puts the valence top at zone-boundary point k = (0.5, 0, 0.5), so the holes' masses may differ from these.", "The gap of these bands, 0.10 eV, is well under HSE06's, 1.03, but HSE06 can overstate the gaps of such compounds, so either may be the nearer.", "The real crystal may be a metal, without these band edges.", "The remaining notes are on the crystal's structure and ground state.", "A distortion to a lower symmetry strains the crystal by up to 0.7% and shifts atoms by up to 0.04 Å, which is averaged out in the structure that is given.", "Without a U, the gap in r²SCAN of a compound with moments on an open d shell can be several times too narrow.", "The ground state leaves out spin–orbit coupling, which is strong on Ru, and can change or remove the moments, and with them the order and any gap."], "on_the_method": {"known_error": "We have no test on magnets or on bands as narrow as its electrons' and holes', whose masses depend strongly on the functional, and whose real carriers often hop as small polarons."}}, "run_times": {"this_property": ["Our DFT code, r²SCAN single point with band energies, 6 runs (19 atoms, 168 k-points, spin-polarised): from 35 s (bands at 2 k-points) to 1.7 min (bands at 320 k-points) on 16 vCPUs (Intel Xeon), summing to 6.2 min.", "BoltzTraP2, band interpolation and Boltzmann transport (19 atoms, 9 bands, 515 irreducible k-points): 15 s on 4 vCPUs (AMD EPYC).", "Together these used 1.7 vCPU-hours."]}}